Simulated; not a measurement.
{"formula": "Ca2Pb3(AsO4)3Cl", "space_group": "P6_3/m", "property": "elastic stiffness", "method": {"name": "r²SCAN, from the stresses under strains of about 1% with the atoms relaxed, at 0 K", "program": "dft", "known_error": "In our tests of r²SCAN on semiconductors and insulators without moments, the bulk modulus was typically 6% from the measured one (167 crystals), and the shear modulus 4%, mostly too high (57)."}, "notes": ["The constants are the independent ones, in Voigt's notation, with x along a and y in the plane of a and b.", "The first three moduli are a polycrystal's, as Hill's means of Reuss's and Voigt's bounds, and they give the sound speeds and the Debye temperature. The hydrostatic bulk modulus is a single crystal's, in the limit of zero pressure. The minimum conductivity is Cahill's estimate of what vibrations alone would carry in the same solid fully disordered, at high temperature, and isn't the crystal's.", "An elastically stable crystal can still have unstable vibrations.", "The values leave out spin–orbit coupling.", "The remaining notes are on the crystal's structure and ground state.", "The gap in r²SCAN is typically 20 to 30% too narrow, by our tests.", "With spin–orbit coupling a gap in r²SCAN is usually too narrow, so it needn't be nearer the real one than the gap without."], "caution": "The crystal's structure or ground state is in some doubt; see the notes after the results.", "values": {"bulk_modulus_GPa": 66.8, "shear_modulus_GPa": 28.0, "young_modulus_GPa": 73.8, "poisson_ratio": 0.32, "elastically_stable": true, "elastic_constants_GPa": {"C11": 98.9, "C12": 35.4, "C13": 53.5, "C33": 134, "C44": 23.7}, "density_g_per_cm3": 5.95, "hydrostatic_bulk_modulus_GPa": 65.2, "bulk_modulus_bounds_GPa": [65.2, 68.5], "shear_modulus_bounds_GPa": [27.6, 28.5], "universal_anisotropy_index": 0.2, "bulk_over_shear_modulus": 2.38, "young_moduli_along_x_y_z_GPa": [75.0, 75.0, 91.2], "linear_compressibilities_along_x_y_z_per_TPa": [6.56, 6.56, 2.23], "longitudinal_sound_speed_km_per_s": 4.18, "transverse_sound_speed_km_per_s": 2.17, "mean_sound_speed_km_per_s": 2.43, "debye_temperature_K": 291, "minimum_lattice_thermal_conductivity_W_per_m_K": 0.77}, "measured": ["Measured: density 5.82 g/cm³ (hedyphane, single crystal, specific gravity, natural mineral)."], "structure": {"cell": {"a": 10.224, "c": 7.109}, "sites": [["Ca", "4f", "1/3", "2/3", 0.0067], ["Pb", "6h", 0.2612, 0.0238, 0.25], ["As", "6h", 0.4232, 0.392, 0.25], ["O", "6h", 0.1525, 0.6293, 0.25], ["O", "6h", 0.5298, 0.1455, 0.25], ["O", "12i", 0.0889, 0.3655, 0.5603], ["Cl", "2b", 0, 0, 0]], "relaxed_in": "r²SCAN", "starting_structure": "a calculated one from the Materials Project"}, "ground_state": {"method": "r²SCAN", "program": "dft", "energy_above_hull_meV_per_atom": 0, "magnetic_order": "none"}, "notes_on_the_results": {"notes": ["The remaining notes are on the crystal's structure and ground state.", "The ground state's band edges weren't searched for again with spin–orbit coupling, so its gap with that may be too wide."]}, "run_times": {"this_property": ["r²SCAN relaxation in a fixed cell for the elastic constants, 5 runs (42 atoms, 36 k-points): from 18 s (1 step) to 2.3 min (8 steps) on 16 vCPUs (Intel Xeon), summing to 6.6 min."]}}